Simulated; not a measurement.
{"formula": "NbHSeS", "space_group": "R3m", "property": "one free layer's structure and bands, and the energy to peel it off the crystal", "method": {"name": "r²SCAN+rVV10", "program": "dft", "known_error": "In our tests its exfoliation energies lay within the wide scatter of measurements for three crystals and 35% under the one measurement for a fourth, the gaps of 11 monolayers were on average a fifth narrower than tunnelling spectra give on a substrate (which itself narrows them), and the ionisation energies of three dichalcogenides were within 0.15 eV of the usual values on a substrate, so that with the narrow gaps their affinities came out 0.4 to 0.6 eV too large, while wide-gap BN's ionisation energy was 1.5 eV too small."}, "notes": ["A layer's two faces differ, and the crystal's layers all point one way, so the free layer's energy includes that of the field across it, which the crystal lacks.", "Here k is in the reciprocal vectors of the layer's cell.", "The layer is polar, so its ionisation energies and affinities are for its lower face and then its upper one, by the heights in its structure.", "The layer's values leave out spin–orbit coupling.", "The shortest contact between the crystal's layers is Se–S.", "The layer was relaxed with about 14 Å of vacuum between its images, keeping its symmetry, and wasn't tested for distortions or unstable vibrations. Its cell is converged to about 0.3% by its stress, with any steps made between relaxations in fixed cells.", "The space group and the ground state are the bulk crystal's, as are the sizes of the errors in the later notes, though their warnings about the method hold for the layer too.", "The remaining notes are on the crystal's structure and ground state.", "The gap in r²SCAN+rVV10 is typically 20 to 30% too narrow, by our tests."], "caution": "Some of these results are doubtful; see the notes after them.", "structure": {"free_layer": {"layer_group_in_its_standard_setting": "p3m1", "cell": {"a": 3.377, "b": 3.377, "gamma": 120.0}, "columns": ["element", "x", "y", "height_Å"], "atoms": [["Nb", 0.3333, 0.6667, -0.092], ["H", 0.6667, 0.3333, -0.023], ["Se", 0.0, 0.0, 1.692], ["S", 0.0, 0.0, -1.692]], "relaxed_in": "r²SCAN+rVV10"}, "bulk_crystal": {"cell": {"a": 3.377, "c": 19.512}, "sites": [["Nb", "3a", 0, 0, 0], ["H", "3a", 0, 0, 0.3368], ["Se", "3a", 0, 0, 0.7581], ["S", "3a", 0, 0, 0.5846]], "relaxed_in": "r²SCAN+rVV10", "starting_structure": "a calculated one from the Alexandria database"}}, "values": {"exfoliation_energy_meV_per_Å2": 21.9, "exfoliation_energy_meV_per_atom": 54, "exfoliation_energy_from_a_better_stacking_meV_per_Å2": 22.6, "layer_band_gap_eV": 2.51, "layer_gap_is_direct": false, "layer_least_direct_gap_eV": 2.85, "layer_valence_top_at": "a point near k = (0.08, 0.06)", "layer_conduction_bottom_at": "a point 0.5 of the way from Γ to K", "layer_ionisation_energy_eV": [6.96, 6.36], "layer_electron_affinity_eV": [4.45, 3.85], "layer_step_in_vacuum_level_eV": 0.6, "layer_magnetic_order": "none", "layer_thickness_between_outermost_nuclei_Å": 3.38, "layer_strain_when_freed_percent": 0.0, "layer_spacing_in_the_crystal_Å": 6.5, "shortest_contact_between_layers_Å": 3.68}, "ground_state": {"method": "r²SCAN+rVV10", "program": "dft", "energy_above_hull_meV_per_atom": 0, "magnetic_order": "none"}, "notes_on_the_results": {"notes": ["By an estimate from runs of rigid layers, whose atoms were then relaxed, the crystal would gain 0.6 meV/Å² by sliding its layers to another stacking.", "Where the edges lie is less sure than the gap, since other valleys may come close.", "The layer's gap in HSE06 isn't given, since that is set up only for a layer with a gap of its own whose two faces' vacuum levels differ by under 0.5 eV."]}, "run_times": {"this_property": ["r²SCAN+rVV10 single point, 6 runs (4 atoms): from 6 s (49 k-points, cell with vacuum) to 11 s (245 k-points) on 4 vCPUs (Intel Xeon), summing to 49 s.", "r²SCAN+rVV10 relaxation in a fixed cell, 3 runs (4 atoms, 4 steps): from 9 s (49 k-points, cell with vacuum) to 12 s (245 k-points) on 4 vCPUs (Intel Xeon), summing to 31 s.", "r²SCAN+rVV10 single point with band energies, 2 runs (4 atoms, 49 k-points, cell with vacuum): 10 s (bands at 28 k-points) and 12 s (bands at 40 k-points) on 4 vCPUs (Intel Xeon).", "Together these used 6.8 vCPU-minutes."]}}